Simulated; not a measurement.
{"formula": "Sc4BiPSe2", "space_group": "P2/m", "property": "orbital make-up of the electronic states", "method": {"name": "r²SCAN, with Löwdin's projections of the states", "program": "our DFT code", "known_error": "In our tests on 61 crystals, our DFT code and VASP agreed within 0.05 eV on a centre and 1 point on a share nine times in ten, but another choice of orbitals often changes a share by 10 to 60% of itself, and typically moves a centre by 0.1 eV, or by 0.3 for an early metal's d and 0.7 for a metal's p."}, "notes": ["Our DFT code projects the states on free atoms' orbitals, made orthogonal by Löwdin's method, and our own script averages over energy, so counts and shares are approximate.", "A shell's centre is the mean energy of the middle 80% of its filled states, over all its element's atoms, and its marks are the means around their 10% and 90% points. Its count includes its share of the bonds, so a formally empty shell has one too.", "Energies are from the Fermi level, and states are counted down to −17 eV. A shell may have gaps between its marks, so its centre is a mean and needn't be a level. Weight in a distant band can pull a mark far out, and the centre too.", "Densities of states are of both spins, and are converged to about 5%, except beside narrow peaks and in dips. Those at the Fermi level are averaged over about 0.1 eV, so beside a steep edge they take in its tail.", "The rest of the states lies in shells that aren't named, such as most elements' outer s, or in no orbital, as between the atoms. Most metals' empty p shells aren't projected on, so their neighbours' counts and shares take in part of that weight.", "The d shell of Sc is wide enough to take in part of the neighbours' states, so its weight in the filled states and at the Fermi level can be too high.", "These states are calculated without spin–orbit coupling, which would split Bi 6p and Se 4p."], "structure": {"cell": {"a": 6.797, "b": 3.91, "c": 6.909, "beta": 109.17}, "sites": [["Sc", "2m", 0.2363, 0, 0.7238], ["Sc", "2n", 0.2524, 0.5, 0.2773], ["Bi", "1a", 0, 0, 0], ["P", "1f", 0, 0.5, 0.5], ["Se", "1e", 0.5, 0.5, 0], ["Se", "1g", 0.5, 0, 0.5]], "relaxed_in": "r²SCAN", "starting_structure": "a calculated one from the Alexandria database"}, "values": {"filled_shells": {"Sc 3d": {"electrons_per_atom": 1.9, "centre_eV": -2.95, "lower_mark_eV": null, "upper_mark_eV": -0.3}, "Bi 6s": {"electrons_per_atom": 1.6, "centre_eV": -11.57, "lower_mark_eV": -12.0, "upper_mark_eV": -10.3}, "Bi 6p": {"electrons_per_atom": 3.9, "centre_eV": -2.88, "lower_mark_eV": -5.1, "upper_mark_eV": -1.6}, "P 3p": {"electrons_per_atom": 4.1, "centre_eV": -3.54, "lower_mark_eV": -5.1, "upper_mark_eV": -2.4}, "Se 4p": {"electrons_per_atom": 4.8, "centre_eV": -4.75, "lower_mark_eV": -6.1, "upper_mark_eV": -3.1}}, "states_at_the_fermi_level_per_eV_per_atom": 0.47, "mean_states_per_eV_per_atom_in_ranges_from_the_fermi_level": {"−1.5 to 0 eV": 0.22, "−0.3 to 0 eV": 0.43, "0 to 0.3 eV": 0.48, "0 to 1.5 eV": 0.87}, "shares_at_the_fermi_level_percent": {"Sc 3d": 85, "Se 4p": 4, "Bi 6p": 3, "P 3p": 1, "the rest": 7}, "states_at_the_fermi_level_per_eV_per_atom_of_its_element": {"Sc 3d": 0.8, "Bi 6s": 0.004, "Bi 6p": 0.12, "P 3p": 0.053, "Se 4p": 0.069}}, "ground_state": {"method": "r²SCAN", "program": "our DFT code", "energy_above_hull_meV_per_atom": 83, "magnetic_order": "none"}, "notes_on_the_results": {"notes": ["Part of Sc 3d lies far down, among the s bands, which pull its lower mark down to −7.9 eV, so that isn't given as a value.", "Within 1.5 eV of the Fermi level the density of states, per eV and atom and averaged over about 0.1 eV, is highest (2.06) at the upper end of that range. Within 1.5 eV of the Fermi level it is lowest (0.084) at −0.90 eV."]}, "run_times": {"this_property": ["Our DFT code, r²SCAN single point with density of states (8 atoms, 324 k-points, 1,700-point k-mesh for the density of states): 32 s on 16 vCPUs (AMD EPYC)."]}}